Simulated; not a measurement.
{"material": "amorphous Zr₀.₉Ba₀.₁O₁.₉ on 4H-SiC", "family": "amorphous insulators on GaN and silicon carbide", "design": {"channel": "4H-SiC", "host": "Zr", "guest": "Ba", "share": 0.1, "nitrogen": 0}, "what": "one periodic stack of amorphous Zr₀.₉Ba₀.₁O₁.₉ and 4H-SiC(0001), with two interfaces", "formula": "Ba3Zr28C120H24O71Si120", "method": "Quenched from the melt with the learned potential PET-MAD, and partly relaxed in r²SCAN with the channel's inner planes held. The barriers use this stack's line-up, HSE06 edges for the channel, and dielectric-dependent PBE0 edges for the vibrating glass. The channel is two mirrored halves, whose backs are capped with hydrogen and face each other across a gap.", "check_against_measurements": {"summary": "Barriers for holes were compared with 18 photoemission values from three groups, mostly of simple oxides on GaN. A change of insulator within one group's values was 0.63 eV off, against 1.03 eV for predicting no change, but among the metal oxides alone it was hardly better than predicting no change. Barriers for electrons failed the same check (1.6 eV off, no better than no change), and oxynitrides, the interface's own dipole and the other properties are unchecked.", "properties": {"barrier for holes": {"bar": "missed, with an error in a change of 0.63 eV, where 0.5 was allowed and predicting no change gives 1.03", "least_change_taken_as_resolved": "0.65 eV"}}, "failed": {"barrier for electrons": "an error in a change of 1.63 eV, against a bar of 0.50 and 1.60 for predicting no change"}}, "known_limit": "Against 12 measured cases on GaN and SiC, ten of this method's conduction edges were within about 0.8 eV, as often high as low. MgO's was about 3 eV too low, and that of an oxide of Al and Ti 1.5 eV too high. So a change in the barrier for electrons between insulators was no better than predicting none.", "caveats": ["By our own rule, a cell is partly crystallised if its cations' strongest Bragg peak is over half a perfect crystal's. Glassy ones have 0.15 to 0.4 of it, and some lie between.", "The hybrid's gaps of these glasses can miss those of real films by about 2 eV either way. Silica's is 9.9 eV against a measured 8.9 (Afanas'ev and Stesmans, 2000), and MgO's barriers on GaN are 2.3 eV for holes and 0.1 for electrons, against a measured 1.2 and 2.8 (Supardan and colleagues, 2019)."], "quench_ps": 13.8, "partly_crystallised": false, "strongest_bragg_peak_of_the_cations": 0.22, "barriers_ev": {"electrons": 0.407, "holes": 2.023}, "r2scan_gap_at_one_k_point_ev": 2.78, "largest_force_left_ev_angstrom": 0.084, "structure_from_learned_potential": {"lattice_angstrom": [[9.228, 5.328, 0.0], [-9.228, 5.328, 0.0], [0.0, 0.0, 43.984]], "sites_fractional": [["Si", 0.9969, 0.4979, 0.6214], ["Si", 0.1662, 0.8355, 0.6215], ["Si", 0.0008, 0.0034, 0.623], ["Si", 0.1659, 0.3363, 0.6209], ["Si", 0.3279, 0.6686, 0.6243], ["Si", 0.3301, 0.1685, 0.6228], ["Si", 0.4982, 0.4996, 0.6234], ["Si", 0.6628, 0.8334, 0.6245], ["Si", 0.4982, 0.0017, 0.6264], ["Si", 0.6639, 0.3335, 0.6242], ["Si", 0.8337, 0.6672, 0.6222], ["Si", 0.8333, 0.1702, 0.6238], ["C", 0.1628, 0.6669, 0.6081], ["C", 0.333, 0.0026, 0.6092], ["C", 0.1651, 0.1679, 0.6078], ["C", 0.3341, 0.5039, 0.6092], ["C", 0.4976, 0.8343, 0.6102], ["C", 0.4984, 0.3336, 0.6093], ["C", 0.6652, 0.6673, 0.6093], ["C", 0.8316, 0.0012, 0.6104], ["C", 0.6659, 0.1679, 0.6101], ["C", 0.8303, 0.4991, 0.6086], ["C", 0.9989, 0.8359, 0.6087], ["C", 0.9977, 0.3331, 0.6076], ["Si", 0.1663, 0.6668, 0.5656], ["Si", 0.3339, 0.0006, 0.5661], ["Si", 0.1663, 0.1665, 0.5654], ["Si", 0.3341, 0.5013, 0.566], ["Si", 0.4996, 0.8336, 0.5668], ["Si", 0.4998, 0.3332, 0.5661], ["Si", 0.666, 0.6668, 0.5661], ["Si", 0.8327, 0.0002, 0.5664], ["Si", 0.6663, 0.1666, 0.5666], ["Si", 0.8324, 0.4994, 0.5657], ["Si", 0.9998, 0.834, 0.5656], ["Si", 0.9991, 0.3329, 0.5653], ["C", 0.1667, 0.5, 0.5516], ["C", 0.3333, 0.8333, 0.5516], ["C", 0.1667, 1.0, 0.5516], ["C", 0.3333, 0.3333, 0.5516], ["C", 0.5, 0.6667, 0.5516], ["C", 0.5, 0.1667, 0.5516], ["C", 0.6667, 0.5, 0.5516], ["C", 0.8333, 0.8333, 0.5516], ["C", 0.6667, 1.0, 0.5516], ["C", 0.8333, 0.3333, 0.5516], ["C", 0.0, 0.6667, 0.5516], ["C", 0.0, 0.1667, 0.5516], ["Si", 0.1667, 0.5, 0.5086], ["Si", 0.3333, 0.8333, 0.5086], ["Si", 0.1667, 1.0, 0.5086], ["Si", 0.3333, 0.3333, 0.5086], ["Si", 0.5, 0.6667, 0.5086], ["Si", 0.5, 0.1667, 0.5086], ["Si", 0.6667, 0.5, 0.5086], ["Si", 0.8333, 0.8333, 0.5086], ["Si", 0.6667, 1.0, 0.5086], ["Si", 0.8333, 0.3333, 0.5086], ["Si", 0.0, 0.6667, 0.5086], ["Si", 0.0, 0.1667, 0.5086], ["C", 0.1667, 0.6667, 0.4942], ["C", 0.3333, 0.0, 0.4942], ["C", 0.1667, 0.1667, 0.4942], ["C", 0.3333, 0.5, 0.4942], ["C", 0.5, 0.8333, 0.4942], ["C", 0.5, 0.3333, 0.4942], ["C", 0.6667, 0.6667, 0.4942], ["C", 0.8333, 0.0, 0.4942], ["C", 0.6667, 0.1667, 0.4942], ["C", 0.8333, 0.5, 0.4942], ["C", 0.0, 0.8333, 0.4942], ["C", 0.0, 0.3333, 0.4942], ["Si", 0.1667, 0.6667, 0.4513], ["Si", 0.3333, 0.0, 0.4513], ["Si", 0.1667, 0.1667, 0.4513], ["Si", 0.3333, 0.5, 0.4513], ["Si", 0.5, 0.8333, 0.4513], ["Si", 0.5, 0.3333, 0.4513], ["Si", 0.6667, 0.6667, 0.4513], ["Si", 0.8333, 0.0, 0.4513], ["Si", 0.6667, 0.1667, 0.4513], ["Si", 0.8333, 0.5, 0.4513], ["Si", 0.0, 0.8333, 0.4513], ["Si", 0.0, 0.3333, 0.4513], ["C", 1.0, 0.5, 0.4371], ["C", 0.1667, 0.8333, 0.4371], ["C", 0.0, 0.0, 0.4371], ["C", 0.1667, 0.3333, 0.4371], ["C", 0.3333, 0.6667, 0.4371], ["C", 0.3333, 0.1667, 0.4371], ["C", 0.5, 0.5, 0.4371], ["C", 0.6667, 0.8333, 0.4371], ["C", 0.5, 1.0, 0.4371], ["C", 0.6667, 0.3333, 0.4371], ["C", 0.8333, 0.6667, 0.4371], ["C", 0.8333, 0.1667, 0.4371], ["Si", 1.0, 0.5, 0.3941], ["Si", 0.1667, 0.8333, 0.3941], ["Si", 0.0, 0.0, 0.3941], ["Si", 0.1667, 0.3333, 0.3941], ["Si", 0.3333, 0.6667, 0.3941], ["Si", 0.3333, 0.1667, 0.3941], ["Si", 0.5, 0.5, 0.3941], ["Si", 0.6667, 0.8333, 0.3941], ["Si", 0.5, 1.0, 0.3941], ["Si", 0.6667, 0.3333, 0.3941], ["Si", 0.8333, 0.6667, 0.3941], ["Si", 0.8333, 0.1667, 0.3941], ["C", 0.1667, 0.6667, 0.3797], ["C", 0.3333, 0.0, 0.3797], ["C", 0.1667, 0.1667, 0.3797], ["C", 0.3333, 0.5, 0.3797], ["C", 0.5, 0.8333, 0.3797], ["C", 0.5, 0.3333, 0.3797], ["C", 0.6667, 0.6667, 0.3797], ["C", 0.8333, 0.0, 0.3797], ["C", 0.6667, 0.1667, 0.3797], ["C", 0.8333, 0.5, 0.3797], ["C", 0.0, 0.8333, 0.3797], ["C", 0.0, 0.3333, 0.3797], ["H", 0.1667, 0.6667, 0.3554], ["H", 0.3333, 0.0, 0.3554], ["H", 0.1667, 0.1667, 0.3554], ["H", 0.3333, 0.5, 0.3554], ["H", 0.5, 0.8333, 0.3554], ["H", 0.5, 0.3333, 0.3554], ["H", 0.6667, 0.6667, 0.3554], ["H", 0.8333, 0.0, 0.3554], ["H", 0.6667, 0.1667, 0.3554], ["H", 0.8333, 0.5, 0.3554], ["H", 0.0, 0.8333, 0.3554], ["H", 0.0, 0.3333, 0.3554], ["Si", 0.0029, 0.5043, 0.001], ["Si", 0.1671, 0.8383, 0.9987], ["Si", 0.9997, 0.0034, 0.9988], ["Si", 0.1673, 0.3361, 0.0006], ["Si", 0.3345, 0.6726, 0.0002], ["Si", 0.3379, 0.171, 0.9989], ["Si", 0.5012, 0.5061, 0.0002], ["Si", 0.6704, 0.8375, 0.0], ["Si", 0.5035, 0.006, 0.9991], ["Si", 0.6723, 0.3391, 0.9996], ["Si", 0.8348, 0.6676, 0.9993], ["Si", 0.8343, 0.1713, 0.001], ["C", 0.1684, 0.6728, 0.0139], ["C", 0.3344, 0.003, 0.0133], ["C", 0.1686, 0.1682, 0.0133], ["C", 0.3334, 0.5036, 0.0144], ["C", 0.503, 0.8384, 0.014], ["C", 0.5033, 0.3381, 0.0134], ["C", 0.6695, 0.6695, 0.014], ["C", 0.8359, 0.0041, 0.0141], ["C", 0.6683, 0.1715, 0.0144], ["C", 0.8355, 0.5036, 0.0145], ["C", 0.9999, 0.8368, 0.0133], ["C", 0.0022, 0.337, 0.0148], ["Si", 0.1671, 0.6682, 0.0571], ["Si", 0.3333, 0.0004, 0.0567], ["Si", 0.1669, 0.1664, 0.0569], ["Si", 0.3332, 0.5006, 0.0573], ["Si", 0.5006, 0.8345, 0.057], ["Si", 0.5006, 0.334, 0.0569], ["Si", 0.6673, 0.667, 0.0571], ["Si", 0.8339, 0.0005, 0.0572], ["Si", 0.6667, 0.1674, 0.0572], ["Si", 0.8333, 0.5005, 0.0573], ["Si", 0.9999, 0.8341, 0.0568], ["Si", 0.0005, 0.334, 0.0575], ["C", 0.1667, 0.5, 0.0714], ["C", 0.3333, 0.8333, 0.0714], ["C", 0.1667, 1.0, 0.0714], ["C", 0.3333, 0.3333, 0.0714], ["C", 0.5, 0.6667, 0.0714], ["C", 0.5, 0.1667, 0.0714], ["C", 0.6667, 0.5, 0.0714], ["C", 0.8333, 0.8333, 0.0714], ["C", 0.6667, 1.0, 0.0714], ["C", 0.8333, 0.3333, 0.0714], ["C", 0.0, 0.6667, 0.0714], ["C", 0.0, 0.1667, 0.0714], ["Si", 0.1667, 0.5, 0.1145], ["Si", 0.3333, 0.8333, 0.1145], ["Si", 0.1667, 1.0, 0.1145], ["Si", 0.3333, 0.3333, 0.1145], ["Si", 0.5, 0.6667, 0.1145], ["Si", 0.5, 0.1667, 0.1145], ["Si", 0.6667, 0.5, 0.1145], ["Si", 0.8333, 0.8333, 0.1145], ["Si", 0.6667, 1.0, 0.1145], ["Si", 0.8333, 0.3333, 0.1145], ["Si", 0.0, 0.6667, 0.1145], ["Si", 0.0, 0.1667, 0.1145], ["C", 0.1667, 0.6667, 0.1288], ["C", 0.3333, 0.0, 0.1288], ["C", 0.1667, 0.1667, 0.1288], ["C", 0.3333, 0.5, 0.1288], ["C", 0.5, 0.8333, 0.1288], ["C", 0.5, 0.3333, 0.1288], ["C", 0.6667, 0.6667, 0.1288], ["C", 0.8333, 0.0, 0.1288], ["C", 0.6667, 0.1667, 0.1288], ["C", 0.8333, 0.5, 0.1288], ["C", 0.0, 0.8333, 0.1288], ["C", 0.0, 0.3333, 0.1288], ["Si", 0.1667, 0.6667, 0.1717], ["Si", 0.3333, 0.0, 0.1717], ["Si", 0.1667, 0.1667, 0.1717], ["Si", 0.3333, 0.5, 0.1717], ["Si", 0.5, 0.8333, 0.1717], ["Si", 0.5, 0.3333, 0.1717], ["Si", 0.6667, 0.6667, 0.1717], ["Si", 0.8333, 0.0, 0.1717], ["Si", 0.6667, 0.1667, 0.1717], ["Si", 0.8333, 0.5, 0.1717], ["Si", 0.0, 0.8333, 0.1717], ["Si", 0.0, 0.3333, 0.1717], ["C", 1.0, 0.5, 0.1859], ["C", 0.1667, 0.8333, 0.1859], ["C", 0.0, 0.0, 0.1859], ["C", 0.1667, 0.3333, 0.1859], ["C", 0.3333, 0.6667, 0.1859], ["C", 0.3333, 0.1667, 0.1859], ["C", 0.5, 0.5, 0.1859], ["C", 0.6667, 0.8333, 0.1859], ["C", 0.5, 1.0, 0.1859], ["C", 0.6667, 0.3333, 0.1859], ["C", 0.8333, 0.6667, 0.1859], ["C", 0.8333, 0.1667, 0.1859], ["Si", 1.0, 0.5, 0.229], ["Si", 0.1667, 0.8333, 0.229], ["Si", 0.0, 0.0, 0.229], ["Si", 0.1667, 0.3333, 0.229], ["Si", 0.3333, 0.6667, 0.229], ["Si", 0.3333, 0.1667, 0.229], ["Si", 0.5, 0.5, 0.229], ["Si", 0.6667, 0.8333, 0.229], ["Si", 0.5, 1.0, 0.229], ["Si", 0.6667, 0.3333, 0.229], ["Si", 0.8333, 0.6667, 0.229], ["Si", 0.8333, 0.1667, 0.229], ["C", 0.1667, 0.6667, 0.2433], ["C", 0.3333, 0.0, 0.2433], ["C", 0.1667, 0.1667, 0.2433], ["C", 0.3333, 0.5, 0.2433], ["C", 0.5, 0.8333, 0.2433], ["C", 0.5, 0.3333, 0.2433], ["C", 0.6667, 0.6667, 0.2433], ["C", 0.8333, 0.0, 0.2433], ["C", 0.6667, 0.1667, 0.2433], ["C", 0.8333, 0.5, 0.2433], ["C", 0.0, 0.8333, 0.2433], ["C", 0.0, 0.3333, 0.2433], ["H", 0.1667, 0.6667, 0.2676], ["H", 0.3333, 0.0, 0.2676], ["H", 0.1667, 0.1667, 0.2676], ["H", 0.3333, 0.5, 0.2676], ["H", 0.5, 0.8333, 0.2676], ["H", 0.5, 0.3333, 0.2676], ["H", 0.6667, 0.6667, 0.2676], ["H", 0.8333, 0.0, 0.2676], ["H", 0.6667, 0.1667, 0.2676], ["H", 0.8333, 0.5, 0.2676], ["H", 0.0, 0.8333, 0.2676], ["H", 0.0, 0.3333, 0.2676], ["O", 0.7127, 0.2872, 0.9018], ["Zr", 0.8129, 0.3346, 0.6914], ["O", 0.2072, 0.253, 0.8072], ["O", 0.9533, 0.1226, 0.7778], ["O", 0.5056, 0.4951, 0.6613], ["O", 0.3449, 0.8243, 0.7794], ["Zr", 0.4123, 0.2652, 0.8045], ["Zr", 0.1894, 0.2154, 0.7557], ["O", 0.4962, 0.0057, 0.6625], ["O", 0.1629, 0.2194, 0.9063], ["O", 0.6677, 0.3376, 0.662], ["O", 0.1506, 0.3836, 0.7642], ["O", 0.2997, 0.6676, 0.6606], ["O", 0.9813, 0.3642, 0.9121], ["O", 0.4102, 0.3412, 0.7584], ["O", 0.7047, 0.7872, 0.7854], ["O", 0.8272, 0.8923, 0.8419], ["Zr", 0.983, 0.1857, 0.9335], ["O", 0.5832, 0.2609, 0.8224], ["Zr", 0.5843, 0.5659, 0.7665], ["O", 0.4906, 0.5159, 0.9629], ["Ba", 0.2598, 0.6896, 0.8686], ["O", 0.418, 0.0404, 0.8973], ["O", 0.0156, 0.0172, 0.6611], ["O", 0.3498, 0.1252, 0.7142], ["O", 0.5764, 0.5156, 0.7178], ["O", 0.6704, 0.8309, 0.9631], ["Zr", 0.192, 0.872, 0.7997], ["O", 0.7491, 0.7549, 0.892], ["O", 0.8439, 0.6644, 0.9614], ["O", 0.9899, 0.4882, 0.659], ["Zr", 0.9041, 0.9356, 0.7987], ["Zr", 0.3407, 0.3528, 0.9327], ["O", 0.3549, 0.1861, 0.9613], ["O", 0.5266, 0.7817, 0.8398], ["O", 0.2491, 0.6522, 0.7212], ["O", 0.6862, 0.2278, 0.7267], ["Ba", 0.4695, 0.9531, 0.7177], ["O", 0.0631, 0.064, 0.72], ["O", 0.5144, 0.8271, 0.9019], ["O", 0.0585, 0.7148, 0.8342], ["Zr", 0.0749, 0.3427, 0.8114], ["Zr", 0.92, 0.7746, 0.8624], ["O", 0.944, 0.4152, 0.8437], ["Zr", 0.2303, 0.6018, 0.765], ["Zr", 0.135, 0.6574, 0.687], ["O", 0.6764, 0.0814, 0.8552], ["Zr", 0.8572, 0.2537, 0.8742], ["O", 0.1533, 0.8447, 0.961], ["O", 0.5144, 0.4844, 0.807], ["O", 0.2139, 0.5488, 0.8139], ["O", 0.2433, 0.3228, 0.7114], ["Zr", 0.6839, 0.8948, 0.8739], ["O", 0.3391, 0.6799, 0.963], ["Zr", 0.8639, 0.4608, 0.9307], ["O", 0.3496, 0.2056, 0.852], ["O", 0.8125, 0.7586, 0.7224], ["O", 0.6498, 0.0145, 0.7727], ["O", 0.9384, 0.2614, 0.7181], ["O", 0.1634, 0.3239, 0.963], ["O", 0.9466, 0.6497, 0.9054], ["O", 0.9292, 0.5317, 0.7129], ["O", 0.0053, 0.8555, 0.7752], ["O", 0.3188, 0.174, 0.6602], ["O", 0.6854, 0.3465, 0.9616], ["O", 0.0617, 0.9393, 0.8929], ["O", 0.3831, 0.5301, 0.9086], ["Zr", 0.0353, 0.1969, 0.6882], ["O", 0.8961, 0.3528, 0.7882], ["O", 0.6634, 0.8223, 0.662], ["O", 0.5089, 0.0258, 0.9624], ["O", 0.843, 0.1768, 0.964], ["O", 0.7745, 0.5539, 0.7734], ["Zr", 0.5311, 0.827, 0.7958], ["O", 0.8362, 0.6669, 0.6596], ["Zr", 0.8971, 0.533, 0.8123], ["Zr", 0.6913, 0.6768, 0.6854], ["O", 0.1612, 0.8358, 0.6593], ["O", 0.3511, 0.937, 0.8334], ["O", 0.2752, 0.0756, 0.7808], ["O", 0.16, 0.3356, 0.6576], ["O", 0.1243, 0.816, 0.716], ["Zr", 0.8146, 0.1995, 0.7578], ["O", 0.0639, 0.6522, 0.7766], ["O", 0.8507, 0.1873, 0.6619], ["O", 0.4845, 0.3272, 0.9109], ["O", 0.0742, 0.9575, 0.8311], ["Zr", 0.1423, 0.1242, 0.8634], ["O", 0.4471, 0.6551, 0.7659], ["O", 0.0219, 0.2186, 0.8511], ["O", 0.786, 0.5886, 0.8405], ["Ba", 0.5426, 0.5069, 0.8651], ["Zr", 0.5172, 0.1714, 0.9312], ["Zr", 0.9976, 0.8283, 0.9347], ["O", 0.9937, 0.0029, 0.96], ["Zr", 0.4985, 0.7045, 0.9369], ["O", 0.9997, 0.5054, 0.9641], ["Zr", 0.4212, 0.3298, 0.6981], ["Zr", 0.1689, 0.9929, 0.6916], ["O", 0.8471, 0.0741, 0.899], ["Zr", 0.4938, 0.106, 0.8554], ["Zr", 0.9333, 0.6881, 0.7427]]}, "structure_after_r2scan": {"lattice_angstrom": [[9.228, 5.328, 0.0], [-9.228, 5.328, 0.0], [0.0, 0.0, 43.984]], "sites_fractional": [["Si", 0.9965, 0.4951, 0.6212], ["Si", 0.1656, 0.8317, 0.6213], ["Si", 0.0006, 0.0006, 0.6227], ["Si", 0.1657, 0.3342, 0.6211], ["Si", 0.3288, 0.6662, 0.624], ["Si", 0.3293, 0.1647, 0.6224], ["Si", 0.4982, 0.4969, 0.6233], ["Si", 0.6632, 0.8302, 0.6249], ["Si", 0.4983, 0.9992, 0.6268], ["Si", 0.6637, 0.3311, 0.6241], ["Si", 0.8333, 0.6648, 0.6222], ["Si", 0.8338, 0.1676, 0.6235], ["C", 0.163, 0.6642, 0.6081], ["C", 0.3329, 0.9994, 0.6092], ["C", 0.165, 0.1662, 0.6078], ["C", 0.3341, 0.5015, 0.6093], ["C", 0.4983, 0.8326, 0.6105], ["C", 0.498, 0.3309, 0.6093], ["C", 0.6652, 0.665, 0.6093], ["C", 0.8313, 0.9983, 0.6104], ["C", 0.6657, 0.1656, 0.6102], ["C", 0.8301, 0.4971, 0.6087], ["C", 0.9989, 0.8334, 0.6087], ["C", 0.9981, 0.3312, 0.6075], ["Si", 0.1662, 0.6662, 0.5655], ["Si", 0.3339, 1.0, 0.5662], ["Si", 0.1663, 0.1663, 0.5654], ["Si", 0.3341, 0.5009, 0.566], ["Si", 0.4998, 0.8333, 0.5669], ["Si", 0.4998, 0.3327, 0.566], ["Si", 0.6659, 0.6663, 0.5661], ["Si", 0.8326, 0.9996, 0.5664], ["Si", 0.6663, 0.1662, 0.5667], ["Si", 0.8323, 0.499, 0.5657], ["Si", 0.9997, 0.8335, 0.5656], ["Si", 0.9992, 0.3327, 0.5652], ["C", 0.1667, 0.5, 0.5516], ["C", 0.3333, 0.8333, 0.5516], ["C", 0.1667, 1.0, 0.5516], ["C", 0.3333, 0.3333, 0.5516], ["C", 0.5, 0.6667, 0.5516], ["C", 0.5, 0.1667, 0.5516], ["C", 0.6667, 0.5, 0.5516], ["C", 0.8333, 0.8333, 0.5516], ["C", 0.6667, 1.0, 0.5516], ["C", 0.8333, 0.3333, 0.5516], ["C", 0.0, 0.6667, 0.5516], ["C", 0.0, 0.1667, 0.5516], ["Si", 0.1667, 0.5, 0.5086], ["Si", 0.3333, 0.8333, 0.5086], ["Si", 0.1667, 1.0, 0.5086], ["Si", 0.3333, 0.3333, 0.5086], ["Si", 0.5, 0.6667, 0.5086], ["Si", 0.5, 0.1667, 0.5086], ["Si", 0.6667, 0.5, 0.5086], ["Si", 0.8333, 0.8333, 0.5086], ["Si", 0.6667, 1.0, 0.5086], ["Si", 0.8333, 0.3333, 0.5086], ["Si", 0.0, 0.6667, 0.5086], ["Si", 0.0, 0.1667, 0.5086], ["C", 0.1667, 0.6667, 0.4942], ["C", 0.3333, 0.0, 0.4942], ["C", 0.1667, 0.1667, 0.4942], ["C", 0.3333, 0.5, 0.4942], ["C", 0.5, 0.8333, 0.4942], ["C", 0.5, 0.3333, 0.4942], ["C", 0.6667, 0.6667, 0.4942], ["C", 0.8333, 0.0, 0.4942], ["C", 0.6667, 0.1667, 0.4942], ["C", 0.8333, 0.5, 0.4942], ["C", 0.0, 0.8333, 0.4942], ["C", 0.0, 0.3333, 0.4942], ["Si", 0.1667, 0.6667, 0.4513], ["Si", 0.3333, 0.0, 0.4513], ["Si", 0.1667, 0.1667, 0.4513], ["Si", 0.3333, 0.5, 0.4513], ["Si", 0.5, 0.8333, 0.4513], ["Si", 0.5, 0.3333, 0.4513], ["Si", 0.6667, 0.6667, 0.4513], ["Si", 0.8333, 0.0, 0.4513], ["Si", 0.6667, 0.1667, 0.4513], ["Si", 0.8333, 0.5, 0.4513], ["Si", 0.0, 0.8333, 0.4513], ["Si", 0.0, 0.3333, 0.4513], ["C", 1.0, 0.5, 0.4371], ["C", 0.1667, 0.8333, 0.4371], ["C", 0.0, 0.0, 0.4371], ["C", 0.1667, 0.3333, 0.4371], ["C", 0.3333, 0.6667, 0.4371], ["C", 0.3333, 0.1667, 0.4371], ["C", 0.5, 0.5, 0.4371], ["C", 0.6667, 0.8333, 0.4371], ["C", 0.5, 1.0, 0.4371], ["C", 0.6667, 0.3333, 0.4371], ["C", 0.8333, 0.6667, 0.4371], ["C", 0.8333, 0.1667, 0.4371], ["Si", 1.0, 0.5, 0.3941], ["Si", 0.1667, 0.8333, 0.3941], ["Si", 0.0, 0.0, 0.3941], ["Si", 0.1667, 0.3333, 0.3941], ["Si", 0.3333, 0.6667, 0.3941], ["Si", 0.3333, 0.1667, 0.3941], ["Si", 0.5, 0.5, 0.3941], ["Si", 0.6667, 0.8333, 0.3941], ["Si", 0.5, 1.0, 0.3941], ["Si", 0.6667, 0.3333, 0.3941], ["Si", 0.8333, 0.6667, 0.3941], ["Si", 0.8333, 0.1667, 0.3941], ["C", 0.1667, 0.6667, 0.3797], ["C", 0.3333, 0.0, 0.3797], ["C", 0.1667, 0.1667, 0.3797], ["C", 0.3333, 0.5, 0.3797], ["C", 0.5, 0.8333, 0.3797], ["C", 0.5, 0.3333, 0.3797], ["C", 0.6667, 0.6667, 0.3797], ["C", 0.8333, 0.0, 0.3797], ["C", 0.6667, 0.1667, 0.3797], ["C", 0.8333, 0.5, 0.3797], ["C", 0.0, 0.8333, 0.3797], ["C", 0.0, 0.3333, 0.3797], ["H", 0.1667, 0.6667, 0.3554], ["H", 0.3333, 0.0, 0.3554], ["H", 0.1667, 0.1667, 0.3554], ["H", 0.3333, 0.5, 0.3554], ["H", 0.5, 0.8333, 0.3554], ["H", 0.5, 0.3333, 0.3554], ["H", 0.6667, 0.6667, 0.3554], ["H", 0.8333, 0.0, 0.3554], ["H", 0.6667, 0.1667, 0.3554], ["H", 0.8333, 0.5, 0.3554], ["H", 0.0, 0.8333, 0.3554], ["H", 0.0, 0.3333, 0.3554], ["Si", 0.0026, 0.5015, 0.0009], ["Si", 0.1668, 0.8348, 0.9993], ["Si", 0.9995, 0.9992, 0.9993], ["Si", 0.1667, 0.3325, 0.0004], ["Si", 0.3339, 0.6693, 0.0003], ["Si", 0.3379, 0.1678, 0.9992], ["Si", 0.5005, 0.5028, 0.0004], ["Si", 0.6685, 0.8343, 0.0], ["Si", 0.5025, 0.0022, 0.9995], ["Si", 0.6724, 0.3361, 0.9994], ["Si", 0.8333, 0.6655, 0.9999], ["Si", 0.8344, 0.1683, 0.0007], ["C", 0.168, 0.6695, 0.014], ["C", 0.3341, 0.0004, 0.0135], ["C", 0.1685, 0.1655, 0.0133], ["C", 0.3325, 0.5005, 0.0143], ["C", 0.5019, 0.8354, 0.0142], ["C", 0.5036, 0.3358, 0.0133], ["C", 0.668, 0.6671, 0.0142], ["C", 0.8351, 0.0011, 0.014], ["C", 0.6684, 0.1687, 0.0143], ["C", 0.8352, 0.5011, 0.0144], ["C", 0.9998, 0.8339, 0.0138], ["C", 0.002, 0.3344, 0.0146], ["Si", 0.167, 0.6674, 0.0571], ["Si", 0.3332, 0.9998, 0.0568], ["Si", 0.1668, 0.1659, 0.0568], ["Si", 0.3329, 0.4999, 0.0572], ["Si", 0.5003, 0.8339, 0.057], ["Si", 0.5009, 0.3337, 0.0568], ["Si", 0.6668, 0.6665, 0.0571], ["Si", 0.8336, 0.9999, 0.0571], ["Si", 0.6669, 0.167, 0.0571], ["Si", 0.8332, 0.4999, 0.0572], ["Si", 0.9999, 0.8336, 0.057], ["Si", 0.0004, 0.3335, 0.0573], ["C", 0.1667, 0.5, 0.0714], ["C", 0.3333, 0.8333, 0.0714], ["C", 0.1667, 1.0, 0.0714], ["C", 0.3333, 0.3333, 0.0714], ["C", 0.5, 0.6667, 0.0714], ["C", 0.5, 0.1667, 0.0714], ["C", 0.6667, 0.5, 0.0714], ["C", 0.8333, 0.8333, 0.0714], ["C", 0.6667, 1.0, 0.0714], ["C", 0.8333, 0.3333, 0.0714], ["C", 0.0, 0.6667, 0.0714], ["C", 0.0, 0.1667, 0.0714], ["Si", 0.1667, 0.5, 0.1145], ["Si", 0.3333, 0.8333, 0.1145], ["Si", 0.1667, 1.0, 0.1145], ["Si", 0.3333, 0.3333, 0.1145], ["Si", 0.5, 0.6667, 0.1145], ["Si", 0.5, 0.1667, 0.1145], ["Si", 0.6667, 0.5, 0.1145], ["Si", 0.8333, 0.8333, 0.1145], ["Si", 0.6667, 1.0, 0.1145], ["Si", 0.8333, 0.3333, 0.1145], ["Si", 0.0, 0.6667, 0.1145], ["Si", 0.0, 0.1667, 0.1145], ["C", 0.1667, 0.6667, 0.1288], ["C", 0.3333, 0.0, 0.1288], ["C", 0.1667, 0.1667, 0.1288], ["C", 0.3333, 0.5, 0.1288], ["C", 0.5, 0.8333, 0.1288], ["C", 0.5, 0.3333, 0.1288], ["C", 0.6667, 0.6667, 0.1288], ["C", 0.8333, 0.0, 0.1288], ["C", 0.6667, 0.1667, 0.1288], ["C", 0.8333, 0.5, 0.1288], ["C", 0.0, 0.8333, 0.1288], ["C", 0.0, 0.3333, 0.1288], ["Si", 0.1667, 0.6667, 0.1717], ["Si", 0.3333, 0.0, 0.1717], ["Si", 0.1667, 0.1667, 0.1717], ["Si", 0.3333, 0.5, 0.1717], ["Si", 0.5, 0.8333, 0.1717], ["Si", 0.5, 0.3333, 0.1717], ["Si", 0.6667, 0.6667, 0.1717], ["Si", 0.8333, 0.0, 0.1717], ["Si", 0.6667, 0.1667, 0.1717], ["Si", 0.8333, 0.5, 0.1717], ["Si", 0.0, 0.8333, 0.1717], ["Si", 0.0, 0.3333, 0.1717], ["C", 1.0, 0.5, 0.1859], ["C", 0.1667, 0.8333, 0.1859], ["C", 0.0, 0.0, 0.1859], ["C", 0.1667, 0.3333, 0.1859], ["C", 0.3333, 0.6667, 0.1859], ["C", 0.3333, 0.1667, 0.1859], ["C", 0.5, 0.5, 0.1859], ["C", 0.6667, 0.8333, 0.1859], ["C", 0.5, 1.0, 0.1859], ["C", 0.6667, 0.3333, 0.1859], ["C", 0.8333, 0.6667, 0.1859], ["C", 0.8333, 0.1667, 0.1859], ["Si", 1.0, 0.5, 0.229], ["Si", 0.1667, 0.8333, 0.229], ["Si", 0.0, 0.0, 0.229], ["Si", 0.1667, 0.3333, 0.229], ["Si", 0.3333, 0.6667, 0.229], ["Si", 0.3333, 0.1667, 0.229], ["Si", 0.5, 0.5, 0.229], ["Si", 0.6667, 0.8333, 0.229], ["Si", 0.5, 1.0, 0.229], ["Si", 0.6667, 0.3333, 0.229], ["Si", 0.8333, 0.6667, 0.229], ["Si", 0.8333, 0.1667, 0.229], ["C", 0.1667, 0.6667, 0.2433], ["C", 0.3333, 0.0, 0.2433], ["C", 0.1667, 0.1667, 0.2433], ["C", 0.3333, 0.5, 0.2433], ["C", 0.5, 0.8333, 0.2433], ["C", 0.5, 0.3333, 0.2433], ["C", 0.6667, 0.6667, 0.2433], ["C", 0.8333, 0.0, 0.2433], ["C", 0.6667, 0.1667, 0.2433], ["C", 0.8333, 0.5, 0.2433], ["C", 0.0, 0.8333, 0.2433], ["C", 0.0, 0.3333, 0.2433], ["H", 0.1667, 0.6667, 0.2676], ["H", 0.3333, 0.0, 0.2676], ["H", 0.1667, 0.1667, 0.2676], ["H", 0.3333, 0.5, 0.2676], ["H", 0.5, 0.8333, 0.2676], ["H", 0.5, 0.3333, 0.2676], ["H", 0.6667, 0.6667, 0.2676], ["H", 0.8333, 0.0, 0.2676], ["H", 0.6667, 0.1667, 0.2676], ["H", 0.8333, 0.5, 0.2676], ["H", 0.0, 0.8333, 0.2676], ["H", 0.0, 0.3333, 0.2676], ["O", 0.7115, 0.2647, 0.9018], ["Zr", 0.8116, 0.3239, 0.6907], ["O", 0.2033, 0.221, 0.8043], ["O", 0.9424, 0.1018, 0.7792], ["O", 0.5068, 0.4905, 0.6612], ["O", 0.3458, 0.7975, 0.7807], ["Zr", 0.4129, 0.2412, 0.8047], ["Zr", 0.201, 0.1961, 0.7543], ["O", 0.4958, 0.0028, 0.663], ["O", 0.1642, 0.2031, 0.907], ["O", 0.6656, 0.3336, 0.6622], ["O", 0.1517, 0.3586, 0.7627], ["O", 0.303, 0.6636, 0.6606], ["O", 0.9824, 0.3467, 0.9115], ["O", 0.4179, 0.3206, 0.7583], ["O", 0.7099, 0.7684, 0.7852], ["O", 0.8315, 0.8729, 0.8419], ["Zr", 0.9826, 0.1659, 0.9343], ["O", 0.5818, 0.2359, 0.8232], ["Zr", 0.5891, 0.5449, 0.7665], ["O", 0.4893, 0.5096, 0.9629], ["Ba", 0.2603, 0.6565, 0.8676], ["O", 0.4134, 0.0287, 0.8984], ["O", 0.0151, 0.011, 0.6608], ["O", 0.3424, 0.1122, 0.7146], ["O", 0.5759, 0.5022, 0.7177], ["O", 0.6662, 0.8264, 0.9631], ["Zr", 0.1964, 0.8496, 0.8006], ["O", 0.7471, 0.7329, 0.8915], ["O", 0.8387, 0.6644, 0.9623], ["O", 0.9885, 0.4834, 0.6588], ["Zr", 0.9094, 0.9178, 0.7988], ["Zr", 0.3411, 0.3436, 0.9328], ["O", 0.3554, 0.1801, 0.9616], ["O", 0.5309, 0.7603, 0.8391], ["O", 0.2452, 0.6323, 0.7215], ["O", 0.6846, 0.2174, 0.7262], ["Ba", 0.4626, 0.9452, 0.7191], ["O", 0.0602, 0.0509, 0.7196], ["O", 0.5153, 0.8132, 0.901], ["O", 0.0604, 0.6902, 0.8349], ["Zr", 0.0694, 0.3105, 0.8097], ["Zr", 0.9224, 0.7517, 0.8624], ["O", 0.94, 0.3874, 0.843], ["Zr", 0.2319, 0.5769, 0.7648], ["Zr", 0.1383, 0.6472, 0.6866], ["O", 0.6766, 0.0599, 0.8557], ["Zr", 0.8584, 0.2313, 0.8742], ["O", 0.1532, 0.8371, 0.9617], ["O", 0.5152, 0.4607, 0.8068], ["O", 0.2097, 0.5162, 0.8132], ["O", 0.2486, 0.3086, 0.7104], ["Zr", 0.6857, 0.8736, 0.8736], ["O", 0.3386, 0.6741, 0.9631], ["Zr", 0.8659, 0.4401, 0.93], ["O", 0.3482, 0.1861, 0.8521], ["O", 0.8153, 0.7408, 0.7229], ["O", 0.643, 0.9924, 0.7699], ["O", 0.9333, 0.2446, 0.7174], ["O", 0.1627, 0.3162, 0.9627], ["O", 0.946, 0.6325, 0.9062], ["O", 0.9316, 0.5189, 0.7129], ["O", 0.0148, 0.8422, 0.7752], ["O", 0.3171, 0.164, 0.66], ["O", 0.6871, 0.3392, 0.9613], ["O", 0.0574, 0.9194, 0.8935], ["O", 0.3811, 0.5185, 0.9081], ["Zr", 0.0388, 0.1902, 0.688], ["O", 0.8968, 0.3337, 0.7871], ["O", 0.6649, 0.816, 0.6624], ["O", 0.5073, 0.017, 0.9627], ["O", 0.845, 0.1729, 0.9636], ["O", 0.7802, 0.5374, 0.7735], ["Zr", 0.5364, 0.8073, 0.7949], ["O", 0.8355, 0.6633, 0.6596], ["Zr", 0.9002, 0.511, 0.8121], ["Zr", 0.6907, 0.6687, 0.6859], ["O", 0.1591, 0.8261, 0.6591], ["O", 0.3502, 0.9119, 0.8352], ["O", 0.2892, 0.051, 0.7805], ["O", 0.1599, 0.333, 0.6578], ["O", 0.1297, 0.8061, 0.7159], ["Zr", 0.8104, 0.1799, 0.7568], ["O", 0.0675, 0.6323, 0.7768], ["O", 0.8517, 0.1822, 0.6615], ["O", 0.4873, 0.3192, 0.9114], ["O", 0.0779, 0.9347, 0.832], ["Zr", 0.1418, 0.1006, 0.8647], ["O", 0.4493, 0.6325, 0.766], ["O", 0.0261, 0.197, 0.8508], ["O", 0.7879, 0.5666, 0.8406], ["Ba", 0.5431, 0.4876, 0.8647], ["Zr", 0.5165, 0.1609, 0.9316], ["Zr", 0.9952, 0.8126, 0.9355], ["O", 0.9933, 0.9942, 0.9604], ["Zr", 0.4963, 0.6949, 0.9372], ["O", 0.0001, 0.5018, 0.9639], ["Zr", 0.4269, 0.3183, 0.6966], ["Zr", 0.1655, 0.9806, 0.6908], ["O", 0.8505, 0.0544, 0.8992], ["Zr", 0.4934, 0.0829, 0.8565], ["Zr", 0.9397, 0.6738, 0.7429]]}, "definitions": "The barrier for holes is the channel's valence edge less the insulator's, and that for electrons is the insulator's conduction edge less the channel's. By our own rule, the glass's valence edge passes over one filled level for every 20 anions, which in oxides usually puts it 0.2 to 0.7 eV under the highest, and with nitrogen can put it further. Its conduction edge passes over up to as many empty levels that are spread over fewer than ten atoms.", "run_times": ["r²SCAN and HSE06 on the channel's crystal (8 atoms): 8 s on 16 vCPUs (Intel Xeon).", "melt, quench and vibrations of the glass with PET-MAD, 6 runs (99 atoms): 1,685 to 2,262 s each on 4 vCPUs (AMD EPYC, Intel Xeon).", "r²SCAN relaxation of the glass in the DFT code, 6 runs (99 atoms): 126 to 374 s each on 16 vCPUs (AMD EPYC).", "levels of the glass in the DFT code, once with HSE06 and twice with dielectric-dependent PBE0, 6 runs (99 atoms): 277 to 723 s each on 16 vCPUs (AMD EPYC, Intel Xeon).", "melt and quench of the insulator on the channel with PET-MAD, 10 runs (270 atoms): 706 to 1,478 s each on 16 vCPUs (AMD EPYC, Intel Xeon).", "r²SCAN relaxation of the stack in the DFT code, 10 runs (366 atoms): 231 to 493 s each on 16 vCPUs (AMD EPYC, Intel Xeon)."]}